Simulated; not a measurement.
{"formula": "Sr2MnSnSe5", "space_group": "Cmc2_1", "property": "relaxed structure and formation energy", "method": {"name": "r²SCAN+rVV10", "program": "dft"}, "notes": ["A learned potential took the relaxation's first steps, and DFT finished it. No distortion of lower symmetry was looked for, except any that an order of spins or orbitals brings, so the crystal may be unstable against one.", "The values with spin–orbit coupling rest on a further run, with no atom moved and the spins started along c. All the others leave it out.", "The hull is built from a list of measured and predicted phases of these elements, in the same method. Most of those were relaxed by a learned potential and then loosely by DFT, which in a few left the potential's cell as it was.", "In our tests the cohesive energies of 22 transition metals missed by 0.4 eV per atom on average, and a compound carries its elements' errors in proportion.", "A label such as Sr1 counts that element's sites, in the structure's order.", "Our list of phases has no other structure of this formula, so none was compared.", "Its gap is called direct or indirect in the zone of the magnetic cell, which is twice as large as the crystal's primitive cell and folds its bands.", "r²SCAN+rVV10 can choose the wrong magnetic order, or give one to a crystal that really has none."], "caution": "Some of these results are doubtful; see the notes after them.", "structure": {"cell": {"a": 4.113, "b": 17.933, "c": 12.961}, "sites": [["Sr", "4a", 0, 0.096, 0], ["Sr", "4a", 0, 0.1267, 0.3644], ["Mn", "4a", 0, 0.4375, 0.2294], ["Sn", "4a", 0, 0.2203, 0.6429], ["Se", "4a", 0, 0.0686, 0.619], ["Se", "4a", 0, 0.2701, 0.9977], ["Se", "4a", 0, 0.2987, 0.2863], ["Se", "4a", 0, 0.3658, 0.6744], ["Se", "4a", 0, 0.4977, 0.8952]], "relaxed_in": "r²SCAN+rVV10", "before_relaxation": {"source": "a calculated one from the Alexandria database", "space_group": "Cmc2_1", "cell": {"a": 4.162, "b": 17.993, "c": 13.143}, "sites": [["Sr", "4a", 0, 0.1016, 0], ["Sr", "4a", 0, 0.1289, 0.3549], ["Mn", "4a", 0, 0.4434, 0.2459], ["Sn", "4a", 0, 0.2131, 0.6447], ["Se", "4a", 0, 0.0538, 0.6425], ["Se", "4a", 0, 0.2769, 0.9985], ["Se", "4a", 0, 0.306, 0.2932], ["Se", "4a", 0, 0.3622, 0.672], ["Se", "4a", 0, 0.4934, 0.9087]]}}, "values": {"formation_energy_eV_per_atom": -1.373, "energy_above_hull_meV_per_atom": 43, "cohesive_energy_eV_per_atom": 4.08, "band_gap_eV": 0.29, "gap_is_direct": false, "least_direct_gap_eV": 0.3, "density_g_per_cm3": 5.17, "volume_Å3_per_atom": 26.55, "magnetic_order": "antiferromagnetic", "kind_of_order_is_decided_in_this_method": true, "net_moment_μB_per_formula_unit": 0.0, "formation_energy_with_spin_orbit_eV_per_atom": -1.371, "band_gap_with_spin_orbit_eV": 0.25, "dimensions_of_bonding": 3, "is_polar": true, "nearest_neighbours_Å": {"Mn–Se": 2.44, "Sn–Se": 2.64, "Sr–Se": 3.03}, "neighbours": {"Sr1": "8 Se (6 at 3.03 to 3.33 and 2 at 3.93 Å)", "Sr2": "8 Se at 3.06 to 3.46 Å", "Mn": "4 Se (1 at 2.44, 2 at 2.51 and 1 at 2.60 Å) [MnSe₄, with angles of 97, 102, 110 and 122°]", "Sn": "6 Se (1 at 2.64, 1 at 2.74 and 4 at 2.79 Å) [SnSe₆ octahedron, angles 85 to 95°]", "Se1": "2 Mn at 2.51 Å, 1 Sn at 2.74 Å and 2 Sr at 3.33 and 3.46 Å", "Se2": "2 Sn at 2.79 Å (95° apart) and 3 Sr (1 at 3.12 and 2 at 3.26 Å)", "Se3": "1 Mn at 2.60 Å, 2 Sn at 2.79 Å and 3 Sr (1 at 3.25 and 2 at 3.93 Å)", "Se4": "1 Sn at 2.64 Å and 4 Sr (2 at 3.13 and 2 at 3.21 Å)", "Se5": "1 Mn at 2.44 Å and 4 Sr (2 at 3.03 and 2 at 3.06 Å)"}, "shortest_distances_of_other_pairs_Å": {"Mn–Sn": 3.67, "Sr–Sn": 3.98}, "lowest_mixture_of_other_formulas": [{"formula": "SrSe", "space_group": "Fm-3m", "share_of_atoms": 0.444, "formation_energy_eV_per_atom": -2.388, "structure_is_from": "the Materials Project"}, {"formula": "SnSe2", "space_group": "P-3m1", "share_of_atoms": 0.333, "formation_energy_eV_per_atom": -0.443, "structure_is_from": "the Materials Project"}, {"formula": "MnSe", "space_group": "P6_3/mmc", "share_of_atoms": 0.222, "formation_energy_eV_per_atom": -0.93, "structure_is_from": "the Materials Project"}], "energy_above_that_mixture_meV_per_atom": 43}, "notes_on_the_results": {"notes": ["The crystal's relaxation moved far from the starting structure.", "Through its 8 Se, Sr1 shares faces with 3 Sr, edges with 3 Sr, 2 Mn and 3 Sn, and corners with 4 Sr, 2 Mn and 3 Sn. Through its 8 Se, Sr2 shares faces with 3 Sr and 1 Sn, edges with 3 Sr and 2 Sn, and corners with 4 Sr, 5 Mn and 2 Sn. Through its 4 Se, Mn shares edges with 2 Sr and 2 Sn, and corners with 7 Sr and 2 Mn (Mn–Se–Mn 110°). Through its 6 Se, Sn shares a face with 1 Sr, edges with 5 Sr, 2 Mn and 2 Sn, and corners with 5 Sr.", "The formation energy is relative to fcc Sr (ferromagnetic in r²SCAN+rVV10, unlike the real metal; the moments lower that metal by about 8 meV per Sr atom), antiferromagnetic δ-Mn (lower in r²SCAN+rVV10 than its usual form), grey Sn and trigonal Se.", "Spin–orbit coupling changes the gap by at most a third, and on average narrows the direct gaps by under a third of the least one, so the bands are taken not to be inverted by it. Its band edges weren't searched for again with spin–orbit coupling, so its gap with that may be too wide.", "Calculated moments can open a gap as narrow as this crystal's in one that is really a metal, as r²SCAN's do in TaSe₂, though a real gap may also be wider."], "on_the_method": {"known_error": "On compounds with a large volume per atom in our tests, it missed measured formation enthalpies by 0.06 eV per atom and volumes by 1.7% on average. Its competing phases and elements may have used any of our builds. Put on one zero, their energies agreed within 0.13 meV per atom in nine of ten, but about one magnetic run in fifty ended in another state."}}, "run_times": {"relaxation_and_ground_state": ["The learned potential PET-OMat, first guess at the structure, which DFT may not use (18 atoms): 14 s on 4 vCPUs (AMD EPYC).", "r²SCAN+rVV10 single point (18 atoms, 20 k-points, spin-polarised): 33 s on 4 vCPUs (AMD EPYC).", "r²SCAN+rVV10 single point, 15 runs (spin-polarised): from 25 s (18 atoms, 120 k-points, light settings) to 2.0 min (36 atoms, 90 k-points, light settings) on 16 vCPUs (AMD EPYC), summing to 14 min.", "r²SCAN+rVV10 relaxation, 2 runs (spin-polarised): 66 s (36 atoms, 24 k-points, 6 steps) and 95 s (18 atoms, 120 k-points, 8 steps) on 16 vCPUs (AMD EPYC).", "r²SCAN+rVV10 single point with band energies, 3 runs (36 atoms, spin-polarised): from 50 s (12 k-points, bands at 12 k-points) to 3.8 min (48 k-points, bands at 79 k-points) on 16 vCPUs (AMD EPYC), summing to 6.5 min.", "r²SCAN+rVV10+SOC single point with band energies (36 atoms, 12 k-points, bands at 12 k-points): 2.8 min on 16 vCPUs (AMD EPYC).", "Together these used 7.1 vCPU-hours."]}}